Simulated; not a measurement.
{"formula": "BaZnF4", "space_group": "Cmc2_1", "property": "large polarons", "method": {"name": "r²SCAN, by Fröhlich's model and Feynman's solution of it, from the band masses, the Born charges and the vibrations at Γ", "program": "dft", "known_error": "In our tests on six simple semiconductors and halides, the electrons' coupling lay within 20% of the value that follows from measurements in five (listed by Devreese, arXiv:cond-mat/0004497) and was half of it in CuCl (whose measured phonon we took from memory), and holes, edges of d or f bands and compounds of Pb, Bi or Po weren't tested."}, "notes": ["Masses are in electron masses, at the polar phonons' energy from each band edge, and α is the Fröhlich coupling. The model leaves out short-range forces, which can trap a carrier whatever its α.", "Here k is in the reciprocal vectors of the cell that is given.", "The remaining notes are on the crystal's structure and ground state.", "The gap of a halide in r²SCAN is typically 25 to 35% too narrow, by our tests."], "caution": "Some of these results are doubtful; see the notes after them.", "values": {"electron_frohlich_coupling": 4.76, "electron_polaron_binding_meV": 192, "electron_polaron_mass_m_e": 1.8, "hole_frohlich_coupling": null, "hole_polaron_binding_meV": null, "hole_polaron_mass_m_e": null, "mean_longitudinal_polar_phonon_meV": 38}, "structure": {"cell": {"a": 4.212, "b": 14.497, "c": 5.823}, "sites": [["Ba", "4a", 0, 0.1463, 0], ["Zn", "4a", 0, 0.4122, 0.0375], ["F", "4a", 0, 0.0777, 0.5483], ["F", "4a", 0, 0.3012, 0.2394], ["F", "4a", 0, 0.3312, 0.767], ["F", "4a", 0, 0.4718, 0.3615]], "relaxed_in": "r²SCAN", "starting_structure": "a measured one from the Crystallography Open Database"}, "ground_state": {"method": "r²SCAN", "program": "dft", "energy_above_hull_meV_per_atom": 2, "magnetic_order": "none"}, "notes_on_the_results": {"notes": ["ε∞ is 2.41 and ε₀ is 12.1, and 1/ε∞ − 1/ε₀, as a mean over directions, is 0.331. The longitudinal polar modes that screen most lie between 13 and 59 meV. One mean stands for them only roughly.", "Electrons, at Γ: the conductivity mass is 0.53, and α uses ⟨√m⟩² = 0.53. Summed over the polar modes, α is 4.76, and with a mean phonon of 38 meV the length √(ħ/2mω) is 13.9 Å. The polaron is bound by 192 meV, and its mass is 1.8.", "Holes, at Γ: the conductivity mass is 3.7, and α uses ⟨√m⟩² = 5.5. Summed over the polar modes, α is 15.06, and with a mean phonon of 39 meV the length √(ħ/2mω) is 4.2 Å. The polaron is bound by 1040 meV, and its mass is 19000. With the band's anisotropy, the coupling is taken to add to the polaron's mass as α = 23.10 would in a round band. By direction and band, the masses run from about 1.6 to 85 or more, so one mass stands for them only roughly. The polaron's binding and mass are unsure, since so strongly coupled a carrier may well trap itself and hop, which a large polaron's model doesn't describe. None of these numbers for the holes counts as a value, since in r²SCAN another valley at a point near k = (0.5, 0.03, 0.33), or a flat stretch of the band, lies within 0.05 eV of their edge, and the model leaves that out."]}, "run_times": {"this_property": ["r²SCAN DFPT Γ-point phonons, permittivity and Born charges with their ground state (12 atoms, 48 k-points, 48-point k-mesh for the density and further k-points of its own for the field's response): 24 s on 16 vCPUs (AMD EPYC).", "r²SCAN single point with band energies, 3 runs (12 atoms, 48 k-points): from 14 s (bands at 33 k-points) to 27 s (bands at 37 k-points) on 4 vCPUs (AMD EPYC), summing to 57 s.", "Together these used 10 vCPU-minutes."]}}